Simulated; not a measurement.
{"material": "amorphous SiO₂/largely crystalline HfO₂ with an oxide layer of 75% Ga and 25% Y", "family": "dipole layers between amorphous silica and largely crystalline hafnia", "design": {"dopant": "Ga", "codopant": "Y", "share": 25}, "added_cations_1e14_per_cm2": {"Ga": 5.44, "Y": 1.81}, "method": "Learned potentials made this structure. NEP89 quenched the two films, and PET-MAD relaxed them, and then, with every mass set to 25 u, melted the middle of the stack at 5000 K, held it at 3200 K for 4.5 ps, cooled it to 1400 K in 9 ps and then to 100 K, and relaxed it. r²SCAN at 500 eV (PAW, Γ point, dipole correction) then relaxed it for up to 12 steps, towards 0.12 eV/Å. Atoms tagged 0 stayed where the potentials put them, and those tagged 2 moved as one body. The undoped stacks' and crystalline oxides' values were calculated beforehand in the DFT code, with the same PAW files. A threshold shift is the vacuum step of a blank, which is the same stack with a layer of HfO₂, less this stack's.", "check_against_measurements": "This method missed its check: for six elements, differences between mean shifts were 0.32 V off, where 0.25 was allowed and predicting no change gives 0.44. That supports a large change's direction, and not its size. The other quantities are unchecked. No measured shift was compared for Ga. Measured with Y alone, in other stacks: −0.14 V for 0.1 nm of its oxide, and −0.22 V for 0.7 nm (Zheng et al., IEEE Transactions on Electron Devices, 2022).", "limits": "There is no silicon channel, gate metal or fixed charge, and the layer was put at the interface by hand. The potentials have no explicit long-range electrostatics. PET-MAD's energies favour large dipoles more than r²SCAN's do, so it probably exaggerates differences between layers. The slab's free faces can set its gap. The melt's height is fixed by an assumed volume for each oxide, which the added thickness mostly repeats.", "note": "This is one small glass. Its step scatters from glass to glass by 0.6 to 1.2 V, depending on the layer, so only the mean of many is a prediction. A state's shares are as the DFT code divides it among the atoms, and another division would give other shares.", "zero_of_the_shifts": "The blank only adds HfO₂ to HfO₂, which should shift nothing, yet its vacuum step lies 0.26 ± 0.05 V from that of the stack with no layer, for an unknown cause. So the zero of these shifts is unsure by about that much, and those from the blank were mostly more negative than the measured ones. This layer's mean shift is negative from the blank and positive from the stack with no layer, so the calculation doesn't show which way it moves a threshold.", "threshold_shift_of_all_cells_V": {"mean": -0.03, "standard_error": 0.063, "cells": 128, "mean_from_the_stack_with_no_layer": 0.234}, "r2SCAN": {"vacuum_step_hafnia_less_silica_eV": -3.131, "slab_gap_eV": 2.768, "highest_filled_state_shares": {"O": 0.95, "Si": 0.04, "Hf": 0.0, "Y": 0.0, "Ga": 0.0}, "lowest_empty_state_shares": {"O": 0.41, "Si": 0.0, "Hf": 0.55, "Y": 0.0, "Ga": 0.04}, "threshold_shift_V": 1.429, "largest_force_left_eV_per_angstrom": 0.099, "dopants": {"Ga": {"effective_coordination_number": 4.26, "oxygen_bond_angstrom": 1.872, "share_of_its_oxygens_on_Si": 0.26, "share_of_its_oxygens_on_Hf": 0.7}, "Y": {"effective_coordination_number": 5.44, "oxygen_bond_angstrom": 2.266, "share_of_its_oxygens_on_Si": 0.42, "share_of_its_oxygens_on_Hf": 0.67}}, "Si_O_Si_bridges": 44, "oxygens_on_one_Si": 9, "O_O_bonds": 0}, "structure_from_the_learned_potentials": {"cell_angstrom": [10.5, 10.5, 29.0], "elements": "O O O O O Si Si Si Si O Si Si O O O O O O O O Si Si O O Si Si O O O O Si O O Si Si O O Si O O Si Si Si Si O Si O O O O O O Si Si O O O Si O O O O O Si O O O O O Si O O Hf O Hf Hf Hf Hf O O O O O O O O O O O Hf O O O O O O O O O O O O O O Hf Hf Hf O O O O O Hf Hf Hf O O O O O Hf Hf Hf Hf Hf Hf O Hf O Hf Hf O O O O O Hf Hf O O Hf O O O Y O Ga O Ga Ga O O O O O Ga Y Ga Ga O O O O O", "tags": "01101001111001001110010101100011110000111111101110000111000000000011100122111121112121122122212112121221121221212121121212212222112211112122211211111111111111111111", "positions_angstrom": [[1.5, 6.109, 8.76], [2.856, 1.92, 12.665], [10.172, 7.554, 10.197], [9.453, 1.032, 5.433], [10.068, 7.148, 12.871], [4.208, 8.184, 6.438], [9.647, 2.476, 6.228], [10.408, 7.146, 14.428], [0.078, 8.082, 11.635], [3.668, 9.328, 10.658], [8.094, 4.462, 9.806], [3.072, 6.487, 8.627], [7.533, 4.379, 8.13], [10.127, 3.801, 13.06], [8.498, 3.562, 5.815], [2.8, 2.696, 7.752], [2.313, 1.509, 10.074], [1.304, 3.605, 11.142], [6.53, 6.808, 13.656], [9.347, 2.106, 7.791], [7.524, 4.675, 6.543], [10.305, 3.14, 11.604], [7.769, 8.031, 7.872], [6.561, 3.788, 10.218], [6.704, 9.218, 7.902], [10.444, 6.494, 9.005], [0.98, 6.007, 14.776], [3.265, 4.152, 5.668], [8.193, 6.123, 6.159], [9.105, 8.671, 5.632], [2.596, 2.612, 11.25], [5.963, 2.51, 12.474], [9.083, 0.433, 9.922], [6.406, 0.95, 12.517], [9.963, 10.041, 5.945], [0.976, 9.902, 5.425], [5.645, 8.907, 6.717], [2.952, 1.328, 8.617], [8.11, 9.932, 15.827], [3.97, 3.449, 10.874], [7.168, 5.578, 12.713], [3.214, 7.904, 11.278], [9.336, 0.42, 11.5], [5.493, 3.614, 11.368], [9.466, 5.286, 9.282], [2.338, 2.895, 6.196], [10.42, 1.53, 11.881], [3.529, 6.754, 10.172], [7.895, 5.598, 11.304], [3.351, 7.867, 7.792], [0.69, 3.065, 6.064], [9.98, 10.101, 7.567], [4.397, 5.188, 6.306], [4.895, 10.15, 10.007], [5.901, 9.112, 9.305], [7.753, 4.755, 14.022], [5.934, 4.643, 6.103], [2.359, 10.478, 6.04], [3.961, 5.355, 7.875], [3.424, 9.337, 5.618], [2.252, 0.192, 7.672], [2.692, 1.472, 5.446], [4.458, 0.77, 8.881], [8.807, 7.499, 6.765], [10.143, 7.243, 7.628], [4.354, 6.725, 5.691], [1.673, 8.127, 11.674], [9.037, 3.304, 10.604], [5.626, 0.304, 11.278], [9.003, 0.622, 8.348], [7.481, 0.161, 7.919], [9.904, 9.498, 11.949], [3.957, 5.049, 23.146], [5.107, 3.298, 23.571], [10.316, 8.839, 19.473], [6.816, 0.921, 15.82], [2.064, 5.211, 19.383], [2.3, 5.676, 16.161], [10.357, 3.308, 23.575], [7.382, 1.515, 17.858], [4.034, 0.242, 19.87], [4.496, 8.089, 18.967], [2.665, 3.306, 23.522], [1.212, 7.004, 19.905], [5.427, 5.05, 21.757], [6.627, 2.994, 19.87], [9.125, 3.563, 19.076], [5.426, 8.551, 21.754], [10.353, 10.307, 23.57], [4.286, 8.668, 16.857], [7.911, 10.305, 23.52], [7.953, 8.555, 21.563], [5.428, 1.553, 21.752], [3.96, 2.432, 18.479], [2.662, 10.303, 23.517], [1.485, 10.089, 19.96], [1.604, 0.773, 15.399], [2.706, 1.558, 21.562], [6.723, 10.284, 19.91], [2.704, 8.557, 21.558], [2.863, 9.891, 17.79], [5.104, 10.302, 23.567], [5.102, 6.8, 23.569], [8.436, 5.51, 17.541], [6.55, 8.396, 18.936], [1.292, 10.308, 22.044], [8.472, 1.691, 19.506], [7.955, 5.054, 21.565], [10.353, 6.804, 23.571], [4.342, 5.561, 15.264], [7.91, 6.808, 23.52], [9.498, 0.067, 19.719], [6.546, 3.302, 22.045], [2.31, 1.47, 19.309], [1.295, 3.308, 22.046], [6.711, 6.608, 19.836], [0.346, 8.586, 15.125], [7.957, 1.557, 21.564], [0.33, 9.133, 17.576], [7.914, 3.305, 23.522], [4.4, 3.633, 16.917], [3.955, 8.551, 23.143], [9.205, 8.554, 23.148], [7.325, 4.809, 19.103], [6.541, 6.801, 22.046], [9.208, 5.054, 23.149], [2.661, 6.806, 23.513], [3.96, 1.551, 23.146], [1.619, 3.342, 19.945], [9.186, 8.575, 16.521], [6.543, 10.303, 22.045], [0.176, 8.557, 21.758], [6.114, 4.532, 17.488], [0.899, 5.225, 17.716], [8.587, 8.261, 18.481], [7.891, 2.209, 14.99], [9.209, 1.557, 23.149], [5.524, 1.116, 18.91], [0.178, 1.56, 21.758], [2.706, 5.052, 21.56], [1.29, 6.806, 22.042], [5.006, 2.042, 15.919], [6.236, 7.722, 16.992], [0.176, 5.056, 21.756], [6.978, 5.957, 15.836], [9.011, 6.944, 15.319], [3.164, 9.12, 19.675], [7.979, 0.701, 12.342], [1.717, 9.56, 16.224], [4.72, 6.253, 13.563], [5.872, 0.402, 13.965], [3.455, 5.172, 18.03], [3.514, 9.475, 15.229], [5.575, 4.978, 12.368], [0.943, 1.771, 17.96], [9.023, 3.414, 14.366], [3.623, 1.004, 14.371], [9.83, 4.322, 17.511], [1.123, 2.298, 16.236], [5.604, 10.221, 17.453], [2.625, 7.505, 16.71], [3.882, 7.511, 12.688], [10.127, 3.404, 15.953], [2.555, 3.53, 15.994]]}, "structure_after_r2SCAN": {"cell_angstrom": [10.5, 10.5, 29.0], "elements": "O O O O O Si Si Si Si O Si Si O O O O O O O O Si Si O O Si Si O O O O Si O O Si Si O O Si O O Si Si Si Si O Si O O O O O O Si Si O O O Si O O O O O Si O O O O O Si O O Hf O Hf Hf Hf Hf O O O O O O O O O O O Hf O O O O O O O O O O O O O O Hf Hf Hf O O O O O Hf Hf Hf O O O O O Hf Hf Hf Hf Hf Hf O Hf O Hf Hf O O O O O Hf Hf O O Hf O O O Y O Ga O Ga Ga O O O O O Ga Y Ga Ga O O O O O", "tags": "01101001111001001110010101100011110000111111101110000111000000000011100122111121112121122122212112121221121221212121121212212222112211112122211211111111111111111111", "positions_angstrom": [[1.5, 6.109, 8.76], [2.791, 2.228, 12.621], [10.137, 7.645, 10.109], [9.453, 1.032, 5.433], [10.005, 7.272, 12.733], [4.208, 8.184, 6.438], [9.647, 2.476, 6.228], [10.472, 7.361, 14.246], [0.06, 8.205, 11.519], [3.647, 9.356, 10.609], [8.095, 4.483, 9.751], [3.072, 6.487, 8.627], [7.533, 4.379, 8.13], [10.221, 4.099, 12.861], [8.498, 3.562, 5.815], [2.8, 2.696, 7.752], [2.33, 1.523, 10.082], [1.286, 3.709, 10.901], [6.565, 6.958, 13.433], [9.347, 2.106, 7.791], [7.524, 4.675, 6.543], [10.326, 3.276, 11.481], [7.769, 8.031, 7.872], [6.581, 3.76, 10.206], [6.704, 9.218, 7.902], [10.449, 6.507, 8.992], [1.051, 6.227, 14.579], [3.265, 4.152, 5.668], [8.193, 6.123, 6.159], [9.105, 8.671, 5.632], [2.574, 2.747, 11.132], [5.803, 2.524, 12.427], [9.14, 0.498, 9.915], [6.419, 1.007, 12.44], [9.963, 10.041, 5.945], [0.976, 9.902, 5.425], [5.645, 8.907, 6.717], [2.952, 1.328, 8.617], [8.26, 10.173, 15.725], [3.956, 3.557, 10.74], [7.189, 5.678, 12.566], [3.186, 7.944, 11.228], [9.382, 0.558, 11.484], [5.459, 3.656, 11.289], [9.497, 5.286, 9.266], [2.338, 2.895, 6.196], [10.428, 1.694, 11.911], [3.536, 6.759, 10.176], [7.873, 5.662, 11.147], [3.351, 7.867, 7.792], [0.69, 3.065, 6.064], [9.98, 10.101, 7.567], [4.397, 5.188, 6.306], [4.9, 10.146, 9.983], [5.911, 9.102, 9.31], [7.799, 4.926, 13.903], [5.934, 4.643, 6.103], [2.359, 10.478, 6.04], [3.961, 5.355, 7.875], [3.424, 9.337, 5.618], [2.252, 0.192, 7.672], [2.692, 1.472, 5.446], [4.458, 0.77, 8.881], [8.807, 7.499, 6.765], [10.143, 7.243, 7.628], [4.354, 6.725, 5.691], [1.648, 8.171, 11.603], [9.009, 3.318, 10.553], [5.619, 0.282, 11.272], [9.003, 0.622, 8.348], [7.481, 0.161, 7.919], [9.981, 9.641, 11.915], [4.093, 5.511, 22.91], [5.243, 3.76, 23.335], [10.474, 9.266, 19.249], [6.999, 1.185, 15.63], [2.215, 5.656, 19.153], [2.388, 5.95, 15.942], [10.493, 3.769, 23.339], [7.509, 1.915, 17.598], [4.169, 0.683, 19.621], [4.631, 8.48, 18.766], [2.801, 3.767, 23.286], [1.361, 7.463, 19.671], [5.564, 5.511, 21.521], [6.742, 3.422, 19.647], [9.237, 3.948, 18.899], [5.562, 9.012, 21.518], [10.49, 10.768, 23.334], [4.404, 8.973, 16.626], [8.048, 10.767, 23.284], [8.09, 9.016, 21.327], [5.564, 2.014, 21.516], [4.07, 2.843, 18.226], [2.798, 10.764, 23.281], [1.627, 10.547, 19.728], [1.706, 1.074, 15.224], [2.842, 2.019, 21.326], [6.863, 10.774, 19.669], [2.84, 9.018, 21.322], [3.006, 10.185, 17.548], [5.24, 10.763, 23.331], [5.238, 7.261, 23.333], [8.588, 5.917, 17.379], [6.676, 8.846, 18.682], [1.428, 10.769, 21.808], [8.566, 2.067, 19.271], [8.091, 5.515, 21.329], [10.489, 7.265, 23.335], [4.479, 5.709, 15.129], [8.046, 7.27, 23.284], [9.638, 0.485, 19.512], [6.682, 3.763, 21.809], [2.452, 1.944, 19.1], [1.432, 3.77, 21.81], [6.835, 7.054, 19.617], [0.453, 8.798, 14.915], [8.093, 2.018, 21.328], [0.479, 9.477, 17.344], [8.05, 3.767, 23.286], [4.56, 4.031, 16.622], [4.091, 9.012, 22.907], [9.341, 9.016, 22.912], [7.445, 5.238, 18.904], [6.678, 7.263, 21.81], [9.344, 5.515, 22.913], [2.797, 7.268, 23.277], [4.096, 2.013, 22.91], [1.76, 3.802, 19.727], [9.334, 8.81, 16.361], [6.679, 10.764, 21.809], [0.312, 9.018, 21.522], [6.264, 4.89, 17.289], [1.013, 5.608, 17.512], [8.736, 8.651, 18.329], [8.136, 2.329, 14.694], [9.345, 2.018, 22.913], [5.627, 1.538, 18.596], [0.314, 2.022, 21.522], [2.842, 5.513, 21.324], [1.427, 7.267, 21.806], [5.216, 2.37, 15.785], [6.361, 8.043, 16.785], [0.312, 5.517, 21.52], [7.09, 6.272, 15.643], [9.098, 7.191, 15.157], [3.298, 9.559, 19.411], [7.987, 0.818, 12.259], [1.837, 9.84, 15.962], [4.778, 6.351, 13.392], [5.959, 0.516, 13.93], [3.58, 5.516, 17.81], [3.611, 9.806, 15.022], [5.598, 5.02, 12.295], [1.05, 2.191, 17.783], [9.162, 3.671, 14.188], [3.757, 1.359, 14.227], [9.952, 4.67, 17.337], [1.219, 2.608, 16.028], [5.76, 10.524, 17.26], [2.779, 7.779, 16.435], [3.813, 7.594, 12.674], [10.222, 3.732, 15.786], [2.669, 3.812, 15.778]]}, "run_times": ["melt and quench of 2 cells with the learned potential PET-MAD, 64 runs (164 atoms): 2,656 to 9,174 s each on 4 vCPUs (AMD EPYC, Intel Xeon).", "r²SCAN relaxation, 128 runs (164 atoms): 116 to 869 s each on 16 vCPUs (AMD EPYC, Intel Xeon).", "HSE06 single point, 4 runs (164 atoms): 796 to 1,583 s each on 16 vCPUs (Intel Xeon)."]}